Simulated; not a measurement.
{"title": "SiH₃Cl(g) → SiH₃* + Cl*, at an atom of a step's edge and the lower terrace's nearest (bare Si and bare C) on otherwise H-covered 4H-SiC(000-1) with bilayer steps", "sort": "dissociative adsorption", "process": "epitaxy on 4H-SiC from the vapour, or its doping, pretreatment or contamination", "equation": "SiH₃Cl(g) → SiH₃* + Cl*", "surface": "H-covered 4H-SiC(000-1) with bilayer steps: the face that ends in C, with a strip of the top bilayer, four zigzag chains wide, that runs along ⟨11-20⟩ and repeats every eight. The slab is two atomic layers thinner between the strips. The site is at the edge that ends in atoms with one dangling bond each. At the other edge, a top atom of Si is bonded to the lower terrace, and one of C bears two H. The terraces are far narrower than an off-axis wafer's, and only one of the polytype's two sorts of bilayer is on top. Each dangling bond bears H, except at the reacting site. The site is an atom of a step's edge and the lower terrace's nearest (Si and C), which are bare. What it costs to uncover a site isn't counted. In the equation, * marks a group on the surface.", "molecules": ["chlorosilane"], "series": [{"series": "dissociative adsorption, as the reaction changes (crystal: 4H-SiC; face: (000-1) with bilayer steps; cover of the other sites: H; at an atom of a step's edge and the lower terrace's nearest (bare Si and bare C))", "what_changes": "the reaction", "here": "SiH₃Cl(g) → SiH₃* + Cl*"}, {"series": "dissociative adsorption, as the face changes (reaction: SiH₃Cl(g) → SiH₃* + Cl*; crystal: 4H-SiC; cover of the other sites: H; site: an atom of a step's edge and the lower terrace's nearest)", "what_changes": "the face", "here": "(000-1) with bilayer steps, at an atom of a step's edge and the lower terrace's nearest (bare Si and bare C)"}, {"series": "dissociative adsorption, as the site changes (reaction: SiH₃Cl(g) → SiH₃* + Cl*; crystal: 4H-SiC; face: (000-1) with bilayer steps; cover of the other sites: H)", "what_changes": "the site", "here": "at an atom of a step's edge and the lower terrace's nearest (bare Si and bare C)"}], "method": {"slab": "The slab has 6 atomic layers, and was built at the bulk's r²SCAN+rVV10 lattice constants. Its lowest two layers are held, as is the underside's ending of H. The top's reconstruction and cover were chosen, and weren't tested against others. For this record DFT relaxed all but the 96 held atoms of the slab's 230 (Si₈₀C₈₀H₇₀), in a periodic cell of 12.30 by 21.30 Å at 90° (2.62 nm²) that is 22.5 Å high.", "dft": "Plane-wave PAW DFT in our DFT code, with a cutoff of 510 eV (around which the plane waves fade out), the single k-point (0.25, 0.25), Gaussian smearing of 0.02 eV and a dipole correction. Each gas is one molecule in a box, at the same cutoff. Structures were converged on r²SCAN+rVV10's own forces, to 0.03 eV/Å unless a doubt says otherwise, by our optimiser, in which a learned potential only chooses the next point. Each energy is then a single point with a search for lower electronic states, magnetic ones included. The values in HSE06-D3(BJ), rev-vdW-DF2 and RPBE are such single points on r²SCAN+rVV10's structures, and not those methods' own minima or saddles. RPBE has no dispersion term, so can put a state that dispersion binds, as it does a large adsorbed molecule, far too high.", "search": "Paths were searched with the potential PET-MAD (PET-MAD-S 1.6, learned from r²SCAN without spin), with D3(BJ) added. From 2 choices of reacting atoms it relaxed 240 poses with the bonds half made, tried to climb from 5 of them to saddles, and drove the bonds from 30 other starts, and found 31 paths, repeats included. The choices were of these sorts: SiH₃ goes to the Si atom and Cl to the C atom; SiH₃ goes to the C atom and Cl to the Si atom. DFT puts this surface lowest with opposed spins on its two bare atoms, but the potential knows no spin and searched on the closed shell's structure, so a radical's route could have been missed. 3 of the lowest paths were then tried in DFT. The record gives one that runs downhill from the gas if there is one, and otherwise the lowest, preferring those without side reactions. Each saddle has a negative curvature in DFT, and was followed down on both sides. A lower path, or another reaction altogether, may exist. Any barrier between the gas and the path's start wasn't searched for in DFT.", "zero_point_terms": "They are harmonic, from the vibrations of 15 atoms at and around the reacting bonds, with all the others held. Each is for r²SCAN+rVV10's own states, and needn't suit a method whose value is between others."}, "known_errors": ["This sort of step missed our check against measurements. Against 3 measured activation energies of hydrides' and HCl's sticking on Si(001) and Ge(001), with zero-point terms added and the lowest of our mechanisms for each, r²SCAN+rVV10 was off by 0.33 eV on average (98% of their mean size), and too low in each. On the same structures the error was 0.26 eV (77%) in HSE06-D3(BJ), 0.21 eV (62%) in rev-vdW-DF2, 0.19 eV (57%) in RPBE. An apparent activation energy of sticking is only a rough measure of the saddle's energy from the gas.", "In 94 random steps of this kind, a second search with two to four times the tries found a path more than 0.1 eV lower, or one with no barrier, in 6, where barriers averaged 1.0 eV. Six slower ones hadn't ended, and neither search can find a mechanism that wasn't among its routes.", "On our structures, mostly of non-metals, VASP's single points repeated 133 of r²SCAN+rVV10's barriers to 0.008 eV on average (1% of their mean size), and 159 reaction energies to 0.012 eV (1%). A finer k-mesh moved such values by under 0.01 eV on average (under 1%), and by 0.17 eV at most.", "Energies are electronic ones, extrapolated to no smearing, with no zero-point, thermal or entropy terms and no spin–orbit coupling. They hold for this slab and coverage, and the slab's size wasn't varied for this case."], "doubts": ["Some of these results are doubtful; see the notes after them."], "reacting_bonds": {"site_and_mechanism": "SiH₃ goes to the Si atom and Cl to the C atom", "bonds_to_form": ["Si231–Si19", "Cl232–C42"], "bonds_to_break": ["Si231–Cl232"]}, "outcome": "One saddle was found on the path.", "values": [{"quantity": "barrier", "definition": "The energy of the saddle less that of the path's start.", "eV": null}, {"quantity": "saddle's energy from the gas", "definition": "The energy of the saddle less that of the reactants apart. It's negative where the saddle lies below the gas's level.", "eV": null}, {"quantity": "reverse barrier", "definition": "The energy of the saddle less that of the path's end.", "eV": null}, {"quantity": "largest rise", "definition": "Each method's own largest rise from one state to a later one, between the reactants and the products, among the states that it calculated. In r²SCAN+rVV10 it's from the path's start to the saddle.", "eV": null}, {"quantity": "adsorption energy", "definition": "The energy of the path's start less that of the reactants apart. It's negative where the gas binds, before it reacts. Only places near the reacting sites were searched.", "eV": {"r²SCAN+rVV10": -0.32, "HSE06-D3(BJ)": -0.58, "rev-vdW-DF2": -0.45, "RPBE": 0.25}, "agreement": "The slab's 3 methods with dispersion agree on the sign, and span 0.26 eV, or 81% of r²SCAN+rVV10's value. RPBE, without dispersion, has the opposite sign to r²SCAN+rVV10.", "zero_point_term_to_add_eV": {"r²SCAN+rVV10": 0.04}}, {"quantity": "reaction energy", "definition": "The energy of the path's end less that of the reactants apart. It's negative where the step releases energy. The product is the minimum in which this path ends, and may not be the lowest.", "eV": {"r²SCAN+rVV10": -1.23, "HSE06-D3(BJ)": -1.68, "rev-vdW-DF2": -1.34, "RPBE": -0.3}, "agreement": "The slab's 3 methods with dispersion agree on the sign, and span 0.45 eV, or 37% of r²SCAN+rVV10's value. RPBE, without dispersion, has the same sign as r²SCAN+rVV10.", "zero_point_term_to_add_eV": {"r²SCAN+rVV10": 0.06}}, {"quantity": "reaction energy to the lowest product found", "definition": "The same equation's energy, to the lowest product of a separate search over sites and conformers, which a learned potential proposed and DFT relaxed. No path to that product was calculated. This case's series take this value. Its route or site, before it relaxed: SiH₃ goes to the C atom and Cl to the Si atom. In it Si19 is bonded to C3, C2, C47 and Cl232; C42 is bonded to Si74, Si70, Si75 and Si231; Si231 is bonded to H233, H235, H234 and C42; Cl232 is bonded to Si19.", "eV": {"r²SCAN+rVV10": -2.41, "HSE06-D3(BJ)": -2.94, "rev-vdW-DF2": -2.37, "RPBE": -1.21}, "agreement": "The slab's 3 methods with dispersion agree on the sign, and span 0.57 eV, or 24% of r²SCAN+rVV10's value. RPBE, without dispersion, has the same sign as r²SCAN+rVV10."}], "notes": ["In the potential, 15 of the 31 paths that were found reached the product with no saddle.", "No rate is given, since the barrier or the vibrations that were calculated don't support one."], "states": {"about": "All of these are r²SCAN+rVV10's, unless a key names another method. An atom's number is its place in the cell, and a bonded neighbour is any atom within about 1.3 times the sum of the covalent radii, which at a saddle can be a mere contact. Energies count from the surface before the step, with any arriving gas far away. An imaginary wavenumber is from DFT's curvature along a direction that the optimiser's model gave, so its size is a lower limit. Stiff vibrations are the harmonic ones above 1300 cm⁻¹, of the atoms around the reacting bonds alone. Atoms' moments are Hirshfeld's. A slab's gap and edges are those of the whole thin slab at its k-points, surface states and underside included, so they aren't the material's own. Those points omit Γ, so they can overstate even the slab's gap, and serve only to compare states. Where a molecule has no bound empty level, its LUMO is a state of its box. The dipole is the whole cell's, and is positive where its positive end is on top.", "in_order": [{"state": "the surface before the step", "is": "a minimum", "stiff_vibrations_per_cm": [3015, 3017], "bonded_neighbours_Å": {"Si19": "C2 1.87, C47 1.87, C3 1.87", "C42": "Si75 1.83, Si74 1.84, Si70 1.84"}, "bader_charges_e": {"Si19": 2.2, "C42": -2.34}, "moments_muB": {"cell": 0.0, "C42": -0.54, "Si19": 0.52}, "gap_eV": {"r²SCAN+rVV10": 0.94, "HSE06-D3(BJ)": 1.42}, "band_edges_from_the_vacuum_eV": {"r²SCAN+rVV10": {"highest_filled": -3.8, "lowest_empty": -2.86}, "HSE06-D3(BJ)": {"highest_filled": -4.03, "lowest_empty": -2.61}}, "dipole_e_Å": 2.48}, {"state": "the arriving gas", "is": "a molecule of SiH₃Cl", "lengths_Å": {"Si231–Cl232": 2.05}, "stiff_vibrations_per_cm": [2246, 2255, 2256], "bonded_neighbours_Å": {"Si231": "H234 1.48, H233 1.48, H235 1.48, Cl232 2.05", "Cl232": "Si231 2.05"}, "bader_charges_e": {"Si231": 2.84, "Cl232": -0.79}, "homo_lumo_gap_eV": {"r²SCAN+rVV10": 7.31, "HSE06-D3(BJ)": 7.88}}, {"state": "the path's start", "is": "a minimum", "energy_eV": -0.32, "lengths_Å": {"Si231–Si19": 3.61, "Cl232–C42": 3.26, "Si231–Cl232": 2.11}, "stiff_vibrations_per_cm": [2245, 2266, 2277, 3024, 3029], "bonded_neighbours_Å": {"Si19": "C47 1.80, C2 1.82, C3 1.83, Cl232 2.54", "C42": "Si75 1.79, Si74 1.81, Si70 1.82", "Si231": "H234 1.47, H233 1.48, H235 1.48, Cl232 2.11", "Cl232": "Si231 2.11, Si19 2.54"}, "bader_charges_e": {"Si19": 2.79, "C42": -2.78, "Si231": 2.79, "Cl232": -0.77, "sum over the atoms from the gas": -0.01}, "gap_eV": {"r²SCAN+rVV10": 1.66, "HSE06-D3(BJ)": 2.18}, "dipole_e_Å": 3.12, "other_bonds_since_the_reactants": "Si19–Cl232 formed"}, {"state": "the saddle", "is": "a saddle", "energy_eV": 0.5, "lengths_Å": {"Si231–Si19": 2.87, "Cl232–C42": 2.27, "Si231–Cl232": 2.64}, "angles_deg": {"Cl232–Si231–Si19": 49, "Si231–Cl232–C42": 174}, "imaginary_wavenumber_per_cm": 212, "stiff_vibrations_per_cm": [2123, 2176, 2187, 3016, 3027], "bonded_neighbours_Å": {"Si19": "C2 1.85, C3 1.87, C47 1.89, Cl232 2.32", "C42": "Si75 1.85, Si70 1.85, Si74 1.86", "Si231": "H233 1.49, H234 1.49, H235 1.50, Cl232 2.64", "Cl232": "Si19 2.32, Si231 2.64"}, "bader_charges_e": {"Si19": 2.7, "C42": -2.28, "Si231": 2.02, "Cl232": -0.53, "sum over the atoms from the gas": -0.59}, "gap_eV": {"r²SCAN+rVV10": 1.99, "HSE06-D3(BJ)": 2.39}, "dipole_e_Å": 2.2}, {"state": "the path's end", "is": "a minimum", "energy_eV": -1.23, "lengths_Å": {"Si231–Si19": 2.38, "Cl232–C42": 1.83, "Si231–Cl232": 2.92}, "stiff_vibrations_per_cm": [2128, 2180, 2201, 2999, 3017], "bonded_neighbours_Å": {"Si19": "C3 1.87, C2 1.88, C47 1.93, Si231 2.38", "C42": "Cl232 1.83, Si70 1.87, Si74 1.89, Si75 1.89", "Si231": "H234 1.49, H233 1.49, H235 1.50, Si19 2.38", "Cl232": "C42 1.83"}, "bader_charges_e": {"Si19": 2.24, "C42": -1.92, "Si231": 1.96, "Cl232": -0.34, "sum over the atoms from the gas": -0.46}, "gap_eV": {"r²SCAN+rVV10": 3.26, "HSE06-D3(BJ)": 3.86}, "dipole_e_Å": 2.15}]}, "structures": {"about": "Positions in Å of the reacting groups and the atoms that hold them, with the vacuum along +z. The slab is periodic in its plane, so two bonded atoms may be printed a cell apart. The minima and saddles are r²SCAN+rVV10's.", "the path's start": "C2 4.59 9.72 13.13; C3 7.68 9.70 13.13; Si19 6.12 9.04 12.43; C42 4.62 6.23 10.63; C47 6.15 8.88 10.63; Si70 4.61 4.51 10.04; Si74 3.13 7.06 10.03; Si75 6.09 7.04 10.02; Si231 6.79 7.16 15.44; Cl232 5.98 6.76 13.54; H233 6.42 6.00 16.27; H234 8.26 7.31 15.34; H235 6.16 8.40 15.95", "the saddle": "C2 4.55 9.73 13.14; C3 7.66 9.68 13.12; Si19 6.08 8.86 12.55; C42 4.64 6.22 10.54; C47 6.14 8.87 10.66; Si70 4.62 4.44 10.02; Si74 3.08 7.10 10.03; Si75 6.16 7.10 9.98; Si231 6.32 7.38 14.99; Cl232 5.34 6.67 12.65; H233 5.47 6.38 15.70; H234 7.73 6.91 15.10; H235 6.21 8.63 15.80", "the path's end": "C2 4.60 9.76 13.15; C3 7.72 9.82 13.12; Si19 6.18 8.88 12.62; C42 4.61 6.18 10.53; C47 6.15 8.85 10.69; Si70 4.61 4.39 9.97; Si74 3.05 7.11 10.00; Si75 6.17 7.10 10.01; Si231 6.46 7.12 14.19; Cl232 4.58 5.86 12.34; H233 5.18 6.78 14.87; H234 7.15 5.86 13.83; H235 7.31 7.75 15.25"}, "notes_on_the_results": {"doubts": ["Another proposed path, which might be lower, came to nothing in DFT. The path has a hump, at which no saddle was found."]}, "run_times": ["relaxations with the learned potential PET-MAD and D3(BJ) (230 atoms): 41 s on 8 vCPUs (Intel Xeon).", "r²SCAN+rVV10 relaxation in our DFT code, with the learned potential PET-MAD choosing the steps, 11 runs (230 to 235 atoms): 83 to 882 s each on 16 vCPUs (AMD EPYC, Intel Xeon).", "r²SCAN+rVV10 single point in our DFT code, with a search for lower electronic states, 14 runs (230 to 235 atoms): 173 to 675 s each on 16 vCPUs (AMD EPYC, Intel Xeon, Intel Xeon 6975P-C).", "search for the step's paths with the learned potential PET-MAD and D3(BJ), 2 runs (235 atoms): 6,811 to 6,912 s each on 16 vCPUs (AMD EPYC).", "r²SCAN+rVV10 relaxation of a molecule in our DFT code, with the learned potential PET-MAD choosing the steps (5 atoms): 15 s on 8 vCPUs (AMD EPYC).", "r²SCAN+rVV10 single point of a molecule in our DFT code, with a search for lower electronic states (5 atoms): 17 s on 8 vCPUs (AMD EPYC).", "r²SCAN+rVV10 search for saddles and their ends in our DFT code, with the learned potential PET-MAD choosing the steps, 2 runs (235 atoms): 36,866 to 54,141 s each on 16 vCPUs (Intel Xeon).", "search for the lowest product with the learned potential PET-MAD and D3(BJ) (235 atoms): 352 s on 16 vCPUs (Intel Xeon).", "rev-vdW-DF2 single point of a molecule in our DFT code, with a search for lower electronic states (5 atoms): 19 s on 8 vCPUs (AMD EPYC).", "RPBE single point of a molecule in our DFT code, with a search for lower electronic states (5 atoms): 10 s on 8 vCPUs (AMD EPYC).", "HSE06-D3(BJ) single point of a molecule in our DFT code, with a search for lower electronic states (5 atoms): 18 s on 8 vCPUs (AMD EPYC).", "rev-vdW-DF2 single point in our DFT code, with a search for lower electronic states, 3 runs (230 to 235 atoms): 213 to 447 s each on 16 vCPUs (AMD EPYC, Intel Xeon).", "RPBE single point in our DFT code, with a search for lower electronic states, 3 runs (230 to 235 atoms): 164 to 188 s each on 16 vCPUs (AMD EPYC, Intel Xeon).", "HSE06-D3(BJ) single point in our DFT code, with a search for lower electronic states (230 atoms): 27 s on one H200.", "HSE06-D3(BJ) single point in our DFT code, with a search for lower electronic states, 2 runs (235 atoms): 29 to 35 s each on one H100.", "r²SCAN+rVV10 force constants by finite differences in our DFT code, 6 runs (230 to 235 atoms): 1,294 to 4,386 s each on 16 vCPUs (AMD EPYC).", "r²SCAN+rVV10 force constants by finite differences in our DFT code (5 atoms): 81 s on 8 vCPUs (AMD EPYC).", "rev-vdW-DF2 single points on 3 structures in our DFT code, with a search for lower electronic states (235 atoms): 579 s on 16 vCPUs (AMD EPYC 9755).", "RPBE single points on 3 structures in our DFT code, with a search for lower electronic states (235 atoms): 395 s on 16 vCPUs (Intel Xeon).", "HSE06-D3(BJ) single points on 3 structures in our DFT code, with a search for lower electronic states (235 atoms): 83 s on one H100.", "ωB97M-V single point in our DFT code, with a search for lower electronic states (235 atoms): 99 s on one H100."]}